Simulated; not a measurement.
{"material": "amorphous SiO₂/largely crystalline HfO₂ with an oxide layer of Ac, at 3.6×10¹⁴ cations/cm²", "family": "thinner and thicker dipole layers between amorphous silica and largely crystalline hafnia", "design": {"dopant": "Ac", "codopant": null, "share": 50, "cations": 4}, "added_cations_1e14_per_cm2": {"Ac": 3.63}, "method": "Learned potentials made this structure. NEP89 quenched the two films, and PET-MAD relaxed them, and then, with every mass set to 25 u, melted the middle of the stack at 5000 K, held it at 3200 K for 4.5 ps, cooled it to 1400 K in 9 ps and then to 100 K, and relaxed it. r²SCAN at 500 eV (PAW, Γ point, dipole correction) then relaxed it for up to 12 steps, towards 0.12 eV/Å. Atoms tagged 0 stayed where the potentials put them, and those tagged 2 moved as one body. The undoped stacks' and crystalline oxides' values were calculated beforehand in the DFT code, with the same PAW files. A threshold shift is the vacuum step of a blank, which is the same stack with a layer of HfO₂, less this stack's. The blank's layer has as many cations as this one. What HSE06 adds to the blank is taken from a blank with eight. No cell was tested for whether bonds still join the silica to the hafnia.", "check_against_measurements": "At this dose the method failed its check. With La, Al and Y, mean shifts from the blank were 0.165 V off, where predicting no shift gives 0.166, though the three came out in the measured order. From the stack with no layer, which wasn't the check's zero, they were 0.05 V off. The measured values were interpolated or scaled from other doses, and the other elements and quantities are unchecked at this one. No measured shift was compared for Ac.", "limits": "There is no silicon channel, gate metal or fixed charge, and the layer was put at the interface by hand. The potentials have no explicit long-range electrostatics. PET-MAD's energies favour large dipoles more than r²SCAN's do, so it probably exaggerates differences between layers. The slab's free faces can set its gap. The melt's height is fixed by an assumed volume for each oxide, which the added thickness mostly repeats.", "note": "This is one small glass. Its step scatters from glass to glass by 0.6 to 1.2 V, depending on the layer, so only the mean of many is a prediction. A state's shares are as the DFT code divides it among the atoms, and another division would give other shares.", "zero_of_the_shifts": "The blank only adds HfO₂ to HfO₂, which should shift nothing, yet its vacuum step lies 0.21 ± 0.05 V from that of the stack with no layer, for an unknown cause. So the zero of these shifts is unsure by about that much, and those from the blank were mostly more negative than the measured ones.", "threshold_shift_of_all_cells_V": {"mean": -0.321, "standard_error": 0.074, "cells": 128, "mean_from_the_stack_with_no_layer": -0.108}, "r2SCAN": {"vacuum_step_hafnia_less_silica_eV": -0.363, "slab_gap_eV": 3.944, "highest_filled_state_shares": {"O": 0.96, "Si": 0.01, "Hf": 0.02, "Ac": 0.0}, "lowest_empty_state_shares": {"O": 0.6, "Si": 0.39, "Hf": 0.01, "Ac": 0.01}, "threshold_shift_V": -0.56, "largest_force_left_eV_per_angstrom": 0.076, "dopants": {"Ac": {"effective_coordination_number": 6.02, "oxygen_bond_angstrom": 2.561, "share_of_its_oxygens_on_Si": 0.45, "share_of_its_oxygens_on_Hf": 0.82}}, "Si_O_Si_bridges": 40, "oxygens_on_one_Si": 16, "O_O_bonds": 0}, "structure_from_the_learned_potentials": {"cell_angstrom": [10.5, 10.5, 29.0], "elements": "O O Si Si Si O O O Si O O Si O O Si O Si O Si Si O O O O O Si O Si O O O O Si O Si Si O O Si O O O O Si O O O O O O Si O O Si O O O O O O Si O Si O Si Si O O O Si Si O O O O O O O Hf O O Hf O Hf O Hf Hf O Hf O Hf Hf O O Hf O O O Hf O O O O O O Hf O O Hf O O Hf O O Hf O Hf O Hf O Hf Hf Hf O Hf O Hf O O O Hf O O O O O O O O O Hf O O Hf Ac O O O O O Ac O Ac Ac", "tags": "1110001110011001101110100001111000000010001001111010111100111110101110002211112111212211122112112221222112211121111121111221221112121211221111121111111111", "positions_angstrom": [[6.658, 8.722, 10.145], [3.392, 2.798, 13.726], [2.084, 7.874, 10.557], [5.177, 0.056, 7.14], [10.236, 8.836, 7.526], [8.065, 0.122, 8.839], [5.769, 2.044, 12.917], [2.373, 9.136, 9.568], [3.213, 1.296, 14.334], [1.141, 4.42, 7.919], [4.697, 5.555, 5.959], [8.292, 3.25, 12.895], [0.986, 8.441, 11.654], [2.021, 5.082, 5.555], [1.091, 3.98, 6.353], [0.656, 0.406, 10.626], [9.28, 7.169, 15.291], [6.965, 6.523, 7.103], [10.384, 9.763, 11.563], [4.866, 4.607, 9.796], [1.442, 6.535, 9.821], [5.476, 10.496, 8.703], [8.322, 6.85, 9.562], [4.266, 1.364, 6.741], [8.49, 2.088, 7.11], [3.159, 6.142, 6.085], [2.283, 10.496, 5.769], [6.707, 10.258, 9.668], [7.818, 2.804, 11.399], [3.641, 3.321, 17.047], [5.368, 5.894, 10.695], [9.384, 10.019, 6.73], [2.674, 8.983, 6.283], [4.204, 9.258, 6.86], [2.622, 1.268, 6.753], [8.585, 3.684, 6.766], [8.774, 4.814, 7.947], [2.877, 6.382, 7.672], [1.284, 10.314, 9.251], [6.706, 0.15, 6.534], [2.934, 7.616, 5.401], [1.292, 8.655, 7.115], [7.726, 7.486, 14.805], [8.154, 0.487, 7.261], [1.854, 2.555, 6.175], [10.37, 10.173, 13.084], [3.224, 4.651, 9.603], [5.402, 7.388, 13.183], [5.313, 3.224, 10.549], [9.471, 7.399, 7.333], [6.298, 2.216, 11.393], [7.084, 4.106, 6.176], [7.694, 7.352, 12.18], [2.181, 3.12, 16.375], [6.414, 0.715, 10.891], [9.452, 6.95, 16.939], [10.009, 3.853, 5.92], [5.543, 4.683, 8.323], [3.418, 7.481, 11.355], [8.194, 2.015, 14.031], [7.966, 7.954, 10.708], [3.958, 5.24, 12.723], [6.94, 8.053, 13.459], [2.164, 1.002, 8.313], [4.589, 6.538, 11.998], [2.068, 5.464, 8.736], [9.821, 3.727, 13.028], [2.596, 0.119, 13.432], [7.16, 4.338, 13.401], [8.352, 6.4, 7.965], [6.032, 5.204, 6.849], [10.206, 9.215, 9.106], [9.288, 3.271, 21.954], [1.782, 10.132, 21.336], [1.774, 1.649, 19.889], [9.636, 1.741, 19.883], [7.476, 4.895, 16.998], [7.676, 4.516, 19.95], [3.224, 8.532, 21.784], [1.177, 2.856, 17.602], [8.01, 1.835, 16.881], [0.669, 8.739, 17.139], [9.866, 8.615, 23.599], [5.76, 3.699, 20.682], [1.813, 1.537, 23.26], [2.994, 1.495, 21.598], [1.382, 9.109, 13.955], [4.93, 5.618, 20.719], [6.579, 0.878, 14.748], [4.042, 3.314, 21.75], [8.599, 1.352, 21.75], [1.58, 6.74, 19.347], [1.869, 7.083, 17.376], [6.723, 4.688, 22.495], [5.781, 10.481, 20.68], [3.324, 7.788, 19.849], [9.679, 6.965, 21.713], [7.125, 7.678, 23.525], [5.85, 6.552, 22.574], [5.934, 3.179, 18.678], [9.793, 10.107, 21.459], [1.417, 3.487, 21.461], [1.894, 8.583, 23.414], [6.808, 2.084, 21.194], [1.764, 10.199, 18.117], [0.539, 6.858, 23.174], [1.636, 6.747, 21.475], [0.441, 8.392, 19.307], [5.457, 7.301, 19.461], [9.436, 3.769, 18.195], [1.805, 4.962, 23.483], [7.929, 2.446, 18.678], [5.909, 2.913, 15.502], [4.536, 0.678, 15.081], [0.467, 0.01, 19.618], [5.474, 9.339, 18.917], [8.632, 5.175, 21.715], [10.28, 5.527, 19.622], [0.716, 3.481, 19.432], [6.794, 9.647, 13.629], [5.482, 4.353, 16.965], [2.936, 5.108, 21.775], [0.424, 3.32, 23.155], [6.57, 10.076, 16.348], [8.295, 8.475, 22.12], [9.808, 1.355, 23.442], [7.573, 9.554, 17.912], [2.335, 4.843, 19.655], [2.179, 7.244, 13.981], [7.292, 10.268, 22.118], [5.202, 3.878, 13.839], [9.829, 5.146, 23.495], [9.9, 5.913, 14.547], [5.309, 8.323, 21.337], [7.312, 6.91, 21.053], [4.952, 6.21, 17.839], [3.854, 6.698, 22.836], [4.22, 10.456, 22.022], [2.175, 9.255, 15.799], [7.381, 7.565, 18.54], [8.565, 5.804, 18.423], [4.485, 1.335, 19.963], [10.244, 8.516, 15.215], [0.6, 10.205, 23.048], [3.797, 7.353, 15.774], [1.475, 4.213, 15.439], [7.38, 0.473, 19.319], [8.97, 9.173, 11.105], [9.562, 9.927, 17.887], [2.217, 1.63, 15.647], [3.843, 0.758, 17.698], [4.763, 5.255, 15.292], [9.303, 3.561, 15.708], [1.375, 5.044, 13.272]]}, "structure_after_r2SCAN": {"cell_angstrom": [10.5, 10.5, 29.0], "elements": "O O Si Si Si O O O Si O O Si O O Si O Si O Si Si O O O O O Si O Si O O O O Si O Si Si O O Si O O O O Si O O O O O O Si O O Si O O O O O O Si O Si O Si Si O O O Si Si O O O O O O O Hf O O Hf O Hf O Hf Hf O Hf O Hf Hf O O Hf O O O Hf O O O O O O Hf O O Hf O O Hf O O Hf O Hf O Hf O Hf Hf Hf O Hf O Hf O O O Hf O O O O O O O O O Hf O O Hf Ac O O O O O Ac O Ac Ac", "tags": "1110001110011001101110100001111000000010001001111010111100111110101110002211112111212211122112112221222112211121111121111221221112121211221111121111111111", "positions_angstrom": [[6.617, 8.679, 10.074], [3.104, 2.684, 13.754], [2.009, 7.849, 10.578], [5.177, 0.056, 7.14], [10.236, 8.836, 7.526], [8.065, 0.122, 8.839], [5.5, 1.982, 12.889], [2.339, 9.124, 9.608], [2.938, 1.193, 14.384], [1.141, 4.42, 7.919], [4.697, 5.555, 5.959], [8.04, 3.129, 13.022], [0.883, 8.396, 11.642], [2.021, 5.082, 5.555], [1.091, 3.98, 6.353], [0.608, 0.38, 10.666], [8.975, 6.989, 15.384], [6.965, 6.523, 7.103], [10.304, 9.724, 11.58], [4.834, 4.551, 9.782], [1.393, 6.524, 9.789], [5.476, 10.496, 8.703], [8.296, 6.824, 9.569], [4.266, 1.364, 6.741], [8.49, 2.088, 7.11], [3.159, 6.142, 6.085], [2.283, 10.496, 5.769], [6.703, 10.233, 9.671], [7.645, 2.752, 11.494], [3.295, 3.06, 17.192], [5.292, 5.811, 10.73], [9.384, 10.019, 6.73], [2.674, 8.983, 6.283], [4.204, 9.258, 6.86], [2.622, 1.268, 6.753], [8.585, 3.684, 6.766], [8.774, 4.814, 7.947], [2.877, 6.382, 7.672], [1.26, 10.308, 9.29], [6.706, 0.15, 6.534], [2.934, 7.616, 5.401], [1.292, 8.655, 7.115], [7.47, 7.34, 14.831], [8.154, 0.487, 7.261], [1.854, 2.555, 6.175], [10.188, 10.07, 13.113], [3.2, 4.612, 9.567], [5.268, 7.288, 13.17], [5.234, 3.125, 10.459], [9.471, 7.399, 7.333], [6.14, 2.135, 11.416], [7.084, 4.106, 6.176], [7.588, 7.381, 12.204], [1.859, 2.966, 16.464], [6.381, 0.64, 10.921], [9.023, 6.775, 17.038], [10.009, 3.853, 5.92], [5.543, 4.683, 8.323], [3.322, 7.404, 11.37], [7.902, 1.895, 14.144], [7.896, 7.927, 10.716], [3.806, 5.137, 12.717], [6.754, 7.998, 13.494], [2.164, 1.002, 8.313], [4.464, 6.432, 12.016], [2.068, 5.464, 8.736], [9.583, 3.559, 13.185], [2.351, -0.024, 13.519], [6.911, 4.227, 13.511], [8.352, 6.4, 7.965], [6.032, 5.204, 6.849], [10.206, 9.215, 9.106], [8.757, 3.032, 22.054], [1.251, 9.892, 21.435], [1.244, 1.429, 19.991], [9.115, 1.502, 19.982], [7.086, 4.658, 17.083], [7.182, 4.319, 20.039], [2.694, 8.293, 21.884], [0.755, 2.741, 17.623], [7.542, 1.555, 16.88], [0.261, 8.562, 17.246], [9.336, 8.376, 23.699], [5.238, 3.427, 20.753], [1.282, 1.298, 23.36], [2.463, 1.256, 21.697], [1.128, 8.98, 14.075], [4.425, 5.366, 20.833], [6.325, 0.777, 14.985], [3.511, 3.074, 21.85], [8.068, 1.113, 21.85], [1.084, 6.508, 19.431], [1.421, 6.901, 17.479], [6.192, 4.448, 22.595], [5.254, 10.26, 20.786], [2.826, 7.529, 19.97], [9.148, 6.726, 21.813], [6.594, 7.439, 23.625], [5.319, 6.312, 22.674], [5.526, 2.912, 18.746], [9.262, 9.867, 21.559], [0.886, 3.248, 21.561], [1.363, 8.344, 23.514], [6.263, 1.842, 21.353], [1.239, 10.07, 18.195], [0.008, 6.619, 23.274], [1.105, 6.508, 21.575], [0.002, 8.187, 19.401], [4.99, 7.039, 19.602], [8.979, 3.5, 18.312], [1.274, 4.723, 23.583], [7.474, 2.176, 18.693], [5.592, 2.768, 15.547], [4.259, 0.606, 15.152], [-0.052, -0.207, 19.715], [5.001, 9.082, 19.027], [8.101, 4.936, 21.815], [9.819, 5.313, 19.678], [0.253, 3.247, 19.507], [6.599, 9.576, 13.764], [5.1, 4.121, 17.031], [2.405, 4.869, 21.875], [-0.106, 3.081, 23.255], [6.107, 9.84, 16.492], [7.764, 8.236, 22.22], [9.278, 1.116, 23.542], [7.09, 9.287, 18.048], [1.848, 4.61, 19.761], [1.9, 7.136, 14.022], [6.761, 10.029, 22.218], [4.943, 3.756, 13.871], [9.298, 4.906, 23.595], [9.634, 5.724, 14.694], [4.778, 8.084, 21.437], [6.769, 6.693, 21.153], [4.526, 5.939, 17.97], [3.324, 6.459, 22.935], [3.689, 10.217, 22.122], [1.866, 9.107, 15.948], [6.91, 7.308, 18.659], [8.107, 5.584, 18.507], [3.98, 1.121, 20.058], [9.942, 8.336, 15.296], [0.07, 9.966, 23.148], [3.426, 7.126, 15.944], [1.274, 4.123, 15.535], [6.885, 0.242, 19.423], [8.899, 9.158, 11.054], [9.071, 9.687, 18.018], [1.892, 1.501, 15.681], [3.418, 0.464, 17.698], [4.39, 5.05, 15.38], [9.079, 3.416, 15.811], [1.144, 4.872, 13.325]]}, "run_times": ["melt and quench of 2 cells with the learned potential PET-MAD, 64 runs (154 atoms): 1,925 to 4,629 s each on 4 vCPUs (AMD EPYC, Intel Xeon).", "r²SCAN relaxation, 128 runs (154 atoms): 229 to 1,231 s each on 16 vCPUs (AMD EPYC, Intel Xeon).", "HSE06 single point, 4 runs (154 atoms): 626 to 1,275 s each on 16 vCPUs (AMD EPYC)."]}